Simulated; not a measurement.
{"formula": "BaCu4S3", "space_group": "Cmcm", "property": "spin–orbit splittings at the band edges", "method": {"name": "r²SCAN with spin–orbit coupling", "program": "dft", "known_error": "In our tests on 11 semiconductors with no atom heavier than tellurium, r²SCAN's split-off energies were typically 5% under the measured ones (in Carrier and Wei, arXiv:cond-mat/0403409), while its gaps are usually too narrow, and its spin splittings have had only one test against measurement (Sakano et al., arXiv:1205.3005)."}, "notes": ["The bands, and so the gap, were made self-consistent with spin–orbit coupling, with no atom moved.", "The crystal has an inversion, which with time reversal keeps every level twofold, so no band's spins are split.", "Coordinates of k are in the reciprocal axes of the conventional cell.", "The remaining notes are on the crystal's structure and ground state.", "r²SCAN puts Cu's and Ag's filled d levels too high, so such a compound's gap is typically 0.6 to 1.1 eV too narrow, and can close."], "structure": {"cell": {"a": 3.93, "b": 14.471, "c": 10.102}, "sites": [["Ba", "4c", 0, 0.2544, 0.25], ["Cu", "8f", 0, 0.092, 0.522], ["Cu", "8f", 0, 0.5026, 0.1267], ["S", "4c", 0, 0.9423, 0.25], ["S", "8f", 0, 0.3504, 0.5512]], "relaxed_in": "r²SCAN", "starting_structure": "a measured one from the Crystallography Open Database"}, "values": {"r²SCAN_gap_without_the_coupling_eV": 0.19, "r²SCAN_gap_with_the_coupling_eV": 0.19, "valence_top_at": "Γ", "conduction_bottom_at": "zone-boundary point k = (0, 1, 0)", "valence_spin_splitting_meV": 0, "valence_spin_splitting_coefficient_α_eV_Å": 0, "conduction_spin_splitting_meV": 0, "conduction_spin_splitting_coefficient_α_eV_Å": 0}, "ground_state": {"method": "r²SCAN", "program": "dft", "energy_above_hull_meV_per_atom": 9, "magnetic_order": "none"}, "notes_on_the_results": {"notes": ["Without the coupling, neither edge is a threefold level that lies clear of the other bands, so no split-off energy is given."]}, "run_times": {"this_property": ["r²SCAN+SOC single point with band energies (16 atoms, 81 k-points, with a search for the band edges): 6.9 min on 16 vCPUs (AMD EPYC)."]}}